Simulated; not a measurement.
{"step": "TaNBr4* → TaBr4* + N*", "face": "ε-TaN(10-11)", "about": "Part of a network of reactions for the thermal atomic layer deposition of TaN on itself. The slab was cut from the crystal at rev-vdW-DF2's lattice (a = 5.210, c = 2.913 Å), and is 9.2 Å thick, with its lowest 58% of atoms held and N outermost. In rev-vdW-DF2 it had the lowest surface energy of 12 endings with the film's own formula, of 4 low-index faces that aren't polar, each in its smallest cell. In rev-vdW-DF2's tests of this slab with Cl, CO and an adatom, a finer k-mesh than the energies' moved an energy of adsorption by up to 0.02 eV (0.7%), a wider cell (where the site was the same) by 0.006 eV (0.3%), and more held layers by 0.03 eV (1.1%), where the percentages are of those energies' mean size. Vibrations are taken on a rigid slab, so by the reduced mass the stretch of a bond to one of its N, other than H's, can be a quarter or more too low. The film is taken to be this form of the crystal, though it may grow in another, or be amorphous.", "method": "Plane-wave PAW DFT in our DFT code. rev-vdW-DF2 made the structures and vibrations, from starts that learned potentials proposed, and r²SCAN+rVV10, optB88-vdW and RPBE are single points on those structures. optB88-vdW is close kin to rev-vdW-DF2, so their agreement shows little, and RPBE has no dispersion, so it binds large fragments too weakly. A star marks what is adsorbed. Each fragment is alone in its cell on a clean face, where a film that grows is crowded and rough. Energies are electronic, with no zero-point energy unless they say so. The slab is Ta48N48, with its lowest 56 atoms held, in a cell of 1.12 nm² by 27.5 Å, with a dipole correction. Its k-mesh is 2×2 shifted for structures and 3×3 shifted for energies, which are extrapolated from a Gaussian smearing of 0.2 eV. Each energy had a search for lower electronic states. rev-vdW-DF2's also tested for a magnet, and the other methods have spin only where it found one. Wavenumbers are with the slab held still, so by the reduced mass the stretch of a bond to one of its atoms is too low, by up to about half where that atom is much the lighter. Reactants and products are each at their lowest found, and apart, from runs that aren't among those timed here. Atoms count as bonded within 1.22 times the sum of their covalent radii plus 0.1 Å, and hollows of different stacking aren't told apart.", "search": "The learned potential PET-MAD began 36 scans and 80 guesses with the bonds half made, and refined the lowest. Another learned potential climbed from 32 copies of the lowest tops. A second search began from a low pose of TaNBr4* that DFT had relaxed, and DFT also tried pulling that apart. DFT tried 4 of the lowest paths, and a lower one may exist. Moves between sites and conformers are taken to be faster than the step. One calculator jumped between all these structures, which is the likely cause of any warning on its trajectory's energy.", "known_errors": ["Against 15 barriers of small molecules on Ru, Rh, Ir and NiAl, derived from measurements (three are those of functionals that match molecular beams, one of them RPBE), the mean absolute error was 0.41 eV (46% of the mean size) in rev-vdW-DF2, 0.50 (55%) in r²SCAN+rVV10, 0.35 (39%) in optB88-vdW and 0.16 (18%) in RPBE. On average rev-vdW-DF2 put the 7 from the gas 0.56 eV (77%) too low, the 5 splittings on the surface 0.29 eV (31%) too low and the 3 recombinations 0.28 eV (22%) too high. In rev-vdW-DF2, 29 differences between them of over 0.2 eV (0.87 on average) were 58% off, and 86% had the right sign. So rev-vdW-DF2 missed our pass mark (0.2 eV and 25%, with differences under 50% off and 85% right in sign). RPBE met it. Trends between faces are barely tested. No measured case had a halogen, a precursor or a large ligand, or was on Mo or a silicide.", "In all 26 whole reactions that were checked against tabulated enthalpies (of metal halides, carbonyls and RuO₄), all four methods put the way from the gaseous precursor to the film too far uphill, by a mean 1.6 to 1.9 eV a molecule (47% to 57% of the mean size). Their spread doesn't show this error, and how it's shared among the steps is unknown.", "A random 162 steps were searched again on PET-MAD alone, about three times as hard and from another seed. In rev-vdW-DF2 its top was over 0.1 eV lower (about 14% of a typical barrier) in 24, and that much higher in 11. Only 10 of the lower ones were converged saddles that lead to the products, and those were at most 0.5 eV lower.", "As a test of the program alone, VASP made r²SCAN+rVV10 single points on the same structures for 1099 steps of smaller fragments without spin. Its barriers differed from our DFT code's by a mean 0.004 eV (0.6% of their mean size), and by at most 0.03."], "outcome": "The top is a saddle that was converged on DFT's forces, with a negative curvature along its mode. DFT relaxations from its two sides gave the structures before and after it. Those could stop at 0.05 eV/Å, so either may be a shelf and no true minimum.", "top_above_the_reactants_eV": {"r²SCAN+rVV10": 2.62, "optB88-vdW": 2.41, "RPBE": 2.32}, "reaction_energy_eV": {"rev-vdW-DF2": 0.29, "r²SCAN+rVV10": 0.31, "optB88-vdW": 0.32, "RPBE": 0.32, "range": "0.03 eV, 10% of their mean size (0.03 eV without RPBE)", "signs": "agree"}, "rates": {"about": "By transition-state theory, at kT/h over the highest in free energy of the top and the two sides, with no tunnelling, diffusion or count of equivalent paths. Where two fragments meet, a constant is per site, and is to be multiplied by both coverages. The adsorbate's atoms vibrate harmonically on a rigid slab, with imaginary modes and those under 50 cm⁻¹ raised to that, which understates the entropy of what is loosely bound.", "°C": [200, 300, 400], "forward": {"rev-vdW-DF2_zero_point_change_to_the_top_eV": -0.03, "rev-vdW-DF2_prefactor_over_the_top_at_300_°C_per_s": "4.3e+12", "log10_rate_constant_per_s": {"rev-vdW-DF2": [-13.1, -8.6, -5.4], "r²SCAN+rVV10": [-15.0, -10.1, -6.7], "optB88-vdW": [-12.8, -8.3, -5.2], "RPBE": [-11.8, -7.5, -4.5], "range": [3.2, 2.6, 2.2], "range_without_RPBE": [2.2, 1.8, 1.5]}}, "backward": {"rev-vdW-DF2_zero_point_change_to_the_top_eV": -0.01, "rev-vdW-DF2_prefactor_over_the_top_at_300_°C_per_s": "5.7e+12", "log10_rate_constant_per_s": {"rev-vdW-DF2": [-10.1, -6.1, -3.3], "r²SCAN+rVV10": [-11.8, -7.5, -4.4], "optB88-vdW": [-9.4, -5.5, -2.8], "RPBE": [-8.4, -4.7, -2.1], "range": [3.4, 2.8, 2.3], "range_without_RPBE": [2.4, 2.0, 1.6]}}}, "in_rev-vdW-DF2": {"apart": {"TaNBr4*": "Ta to 1 N and 2 Ta; Br to 1 Ta (×3); N to 2 Ta", "TaBr4*": "Ta to 2 N and 4 Ta; Br to 2 Ta; Br to 1 Ta (×2)", "N*": "N to 3 Ta"}, "along_the_path": {"before": {"eV_against_the_top_on_the_structures_mesh": -2.46, "parting_Ta1–N6_Å": 1.88, "bonded": "Ta to 1 N and 2 Ta; Br to 1 Ta (×3); N to 2 Ta"}, "top": {"eV_against_the_top_on_the_structures_mesh": 0.0, "parting_Ta1–N6_Å": 3.38, "bonded": "Ta to 1 N and 2 Ta; Br to 1 Ta (×3); N to 3 Ta"}, "after": {"eV_against_the_top_on_the_structures_mesh": -0.64, "parting_Ta1–N6_Å": 4.12, "bonded": "Ta to 1 N and 2 Ta; Br to 1 Ta (×2); Br to 2 Ta; N to 3 Ta"}}, "at_the_top": {"bonds_to_the_slab_Å": {"Ta1–N(s)": [2.01], "Ta1–Ta(s)": [2.88, 3.21], "Br2–Ta(s)": [2.73], "Br3–Ta(s)": [2.81], "Br4–Ta(s)": [2.64], "N6–Ta(s)": [2.05, 2.07, 2.37]}, "own_bonds_Å": {"Ta1–Br2": 2.61, "Ta1–Br3": 2.72, "Ta1–Br4": 2.7, "Ta1–Br5": 2.52}, "bader_charge_e": -1.71, "bader_charges_e": {"Ta1": 1.73, "Br2": -0.49, "Br3": -0.53, "Br4": -0.52, "Br5": -0.51, "N6": -1.38}, "work_function_eV": {"clean": 4.28, "with_it": 5.15}, "d_band_centre_of_the_bonded_atoms_when_clean_eV": 0.89, "largest_move_of_a_slab_atom_Å": 0.23, "wavenumbers_cm-1": "151i 26 29 49 63 67 84 94 115 122 129 136 151 169 189 233 442 552", "structure_Å": "Ta1 0.00 0.00 1.77; Br2 -2.54 0.39 2.23; Br3 1.81 -2.01 1.96; Br4 2.23 1.52 1.73; Br5 0.34 0.30 4.25; N6 -2.28 -2.03 0.32; Ta(s) 0.99 -0.09 -0.93; Ta(s) -2.31 -0.13 -0.44; N(s) -0.52 0.95 0.09; Ta(s) 3.12 -2.58 -0.46; Ta(s) 3.17 2.57 -0.50; Ta(s) -0.98 -2.66 -1.16; Ta(s) -4.31 -2.61 -0.77"}}, "run_times": ["a search for a fragment's poses with the learned potential PET-MAD (102 atoms): 802 s on 16 vCPUs (AMD EPYC).", "a search for a step's saddles with the learned potential PET-MAD, 2 runs (102 atoms): 1,954 to 4,204 s each on 16 vCPUs (AMD EPYC, Intel Xeon).", "rev-vdW-DF2 search for a saddle and its ends in our DFT code, with the learned potential PET-MAD choosing the steps, 3 runs (102 atoms): 1,329 to 37,785 s each on 16 vCPUs (AMD EPYC, Intel Xeon).", "rev-vdW-DF2 relaxation of a slab in our DFT code (96 atoms): 72 s on 16 vCPUs (AMD EPYC).", "rev-vdW-DF2 single point on a slab in our DFT code, with a search for lower electronic states, 3 runs (96 to 102 atoms): 88 to 982 s each on 16 vCPUs (AMD EPYC, Intel Xeon).", "r²SCAN+rVV10 single point on a slab in our DFT code, with a search for lower electronic states, 2 runs (96 to 102 atoms): 280 to 624 s each on 16 vCPUs (AMD EPYC, Intel Xeon).", "optB88-vdW single point on a slab in our DFT code, with a search for lower electronic states, 2 runs (96 to 102 atoms): 121 to 127 s each on 16 vCPUs (Intel Xeon).", "RPBE single point on a slab in our DFT code, with a search for lower electronic states, 2 runs (96 to 102 atoms): 90 to 103 s each on 16 vCPUs (AMD EPYC, Intel Xeon).", "searches for saddles and their ends with a learned potential, and not DFT (102 atoms): 50 s on one shared H100.", "rev-vdW-DF2 relaxation of a held top in our DFT code, with the learned potential PET-MAD choosing the steps (102 atoms): 625 s on 16 vCPUs (AMD EPYC).", "rev-vdW-DF2 force constants of an adsorbate by finite differences in our DFT code (102 atoms): 731 s on 16 vCPUs (AMD EPYC)."]}